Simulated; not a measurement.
{"formula": "CaAu2ZnAl", "space_group": "I-4m2", "property": "relaxed structure and formation energy", "method": {"name": "r²SCAN", "program": "our DFT code", "known_error": "On alloys and other crystals with few anions or none in our tests, it missed measured formation enthalpies by 0.05 eV per atom and volumes by 1.5% on average. Its competing phases and elements may have used any of our builds. Put on one zero, their energies agreed within 0.13 meV per atom in nine of ten, but about one magnetic run in fifty ended in another state."}, "notes": ["A learned potential took the relaxation's first steps, and DFT finished it. No distortion of lower symmetry was looked for, except any that an order of spins or orbitals brings, so the crystal may be unstable against one.", "The values with spin–orbit coupling rest on a further run, with no atom moved. All the others leave it out. In our tests on six compounds, our DFT code and VASP differed by 0.01 eV per atom on average in the coupling's effect on the formation energy.", "The hull is built from a list of measured and predicted phases of these elements, in the same method. Most of those were relaxed by a learned potential and then loosely by DFT, which in a few left the potential's cell as it was.", "In our tests the cohesive energies of 22 transition metals missed by 0.4 eV per atom on average, and a compound carries its elements' errors in proportion.", "The states at the Fermi level are averaged over about 0.1 eV.", "The formation energy is relative to fcc Ca, fcc Au, hcp Zn and fcc Al.", "Our list of phases has no other structure of this formula, so none was compared."], "values": {"formation_energy_eV_per_atom": -0.61, "energy_above_hull_meV_per_atom": 13, "cohesive_energy_eV_per_atom": 3.41, "band_gap_eV": 0.0, "states_at_fermi_level_per_eV_per_atom": 0.46, "unenhanced_sommerfeld_coefficient_mJ_per_K2_per_mol_of_atoms": 1.08, "density_g_per_cm3": 8.7, "volume_Å3_per_atom": 20.1, "magnetic_order": "none", "formation_energy_with_spin_orbit_eV_per_atom": -0.635, "band_gap_with_spin_orbit_eV": 0.0, "states_at_fermi_level_with_spin_orbit_per_eV_per_atom": 0.45, "dimensions_of_bonding": 3, "is_polar": false, "nearest_neighbours_Å": {"Au–Al": 2.59, "Au–Zn": 2.59, "Ca–Au": 3.23}, "neighbours": {"Ca": "8 Au at 3.23 Å, 4 Zn at 3.60 Å and 4 Al at 3.60 Å", "Au": "2 Zn at 2.59 Å, 2 Al at 2.59 Å, 1 Au at 2.76 Å and 4 Ca at 3.23 Å", "Zn": "4 Au at 2.59 Å, 4 Al at 2.92 Å and 4 Ca at 3.60 Å", "Al": "4 Au at 2.59 Å, 4 Zn at 2.92 Å and 4 Ca at 3.60 Å"}, "lowest_mixture_of_other_formulas": [{"formula": "CaAu2Al", "space_group": "Pnma", "share_of_atoms": 0.4, "formation_energy_eV_per_atom": -0.745, "structure_is_from": "our own calculations"}, {"formula": "CaAu2Zn4", "space_group": "P4_2/mnm", "share_of_atoms": 0.35, "formation_energy_eV_per_atom": -0.439, "structure_is_from": "Alexandria"}, {"formula": "CaAu2Al2", "space_group": "P4/nmm", "share_of_atoms": 0.25, "formation_energy_eV_per_atom": -0.689, "structure_is_by_analogy": true}], "energy_above_that_mixture_meV_per_atom": 13}, "structure": {"cell": {"a": 4.131, "c": 11.777}, "sites": [["Ca", "2a", 0, 0, 0], ["Au", "4e", 0, 0, 0.3829], ["Zn", "2c", 0, 0.5, 0.25], ["Al", "2d", 0, 0.5, 0.75]], "relaxed_in": "r²SCAN", "before_relaxation": {"source": "a calculated one from the Alexandria database", "space_group": "I-4m2", "cell": {"a": 4.129, "c": 12.107}, "sites": [["Ca", "2a", 0, 0, 0], ["Au", "4e", 0, 0, 0.3847], ["Zn", "2c", 0, 0.5, 0.25], ["Al", "2d", 0, 0.5, 0.75]]}}, "notes_on_the_results": {"notes": ["No lower state came from starting with parallel spins."]}, "run_times": {"relaxation_and_ground_state": ["The learned potential PET-MAD, first guess at the structure, which DFT may not use (5 atoms): 16 s on 4 vCPUs (AMD EPYC).", "Our DFT code, r²SCAN single point, 5 runs (5 atoms): from 8 s (288 k-points, light settings) to 17 s (864 k-points) on 4 vCPUs (AMD EPYC), summing to 56 s.", "Our DFT code, r²SCAN relaxation (5 atoms, 400 k-points, 7 steps): 23 s on 4 vCPUs (AMD EPYC).", "Our DFT code, r²SCAN single point with band energies (5 atoms, 512 k-points, bands at 187 k-points): 24 s on 4 vCPUs (AMD EPYC).", "Our DFT code, r²SCAN single point with density of states (5 atoms, 243 k-points, 1,944-point k-mesh for the density of states): 18 s on 4 vCPUs (AMD EPYC).", "Our DFT code, r²SCAN+SOC single point with density of states (5 atoms, 243 k-points, 1,944-point k-mesh for the density of states): 16 s on 16 vCPUs (AMD EPYC).", "Together these used 13 vCPU-minutes."]}}